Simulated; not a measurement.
{"formula": "Au7Zn5", "space_group": "C2/m", "property": "relaxed structure and formation energy", "method": {"name": "r²SCAN", "program": "dft", "known_error": "On alloys and other crystals with few anions or none in our tests, it missed measured formation enthalpies by 0.05 eV per atom and volumes by 1.5% on average. Its competing phases and elements may have used any of our builds. Put on one zero, their energies agreed within 0.13 meV per atom in nine of ten, but about one magnetic run in fifty ended in another state."}, "notes": ["A learned potential took the relaxation's first steps, and DFT finished it. No distortion of lower symmetry was looked for, except any that an order of spins or orbitals brings, so the crystal may be unstable against one.", "The values with spin–orbit coupling rest on a further run, with no atom moved. All the others leave it out.", "The hull is built from a list of measured and predicted phases of these elements, in the same method. Most of those were relaxed by a learned potential and then loosely by DFT, which in a few left the potential's cell as it was.", "In our tests the cohesive energies of 22 transition metals missed by 0.4 eV per atom on average, and a compound carries its elements' errors in proportion.", "The states at the Fermi level are averaged over about 0.1 eV.", "A label such as Au1 counts that element's sites, in the structure's order.", "The formation energy is relative to fcc Au and hcp Zn."], "caution": "Some of these results are doubtful; see the notes after them.", "values": {"formation_energy_eV_per_atom": -0.174, "energy_above_hull_meV_per_atom": 32, "cohesive_energy_eV_per_atom": 2.78, "band_gap_eV": 0.0, "states_at_fermi_level_per_eV_per_atom": 0.25, "unenhanced_sommerfeld_coefficient_mJ_per_K2_per_mol_of_atoms": 0.59, "density_g_per_cm3": 14.55, "volume_Å3_per_atom": 16.22, "magnetic_order": "none", "formation_energy_with_spin_orbit_eV_per_atom": -0.181, "band_gap_with_spin_orbit_eV": 0.0, "states_at_fermi_level_with_spin_orbit_per_eV_per_atom": 0.26, "dimensions_of_bonding": 3, "is_polar": false, "nearest_neighbours_Å": {"Au–Zn": 2.62}, "neighbours": {"Au1": "6 Zn (4 at 2.74 and 2 at 2.94 Å) and 6 Au (4 at 2.82 and 2 at 2.99 Å) [cuboctahedron]", "Au2": "7 Zn (1 at 2.62, 4 at 2.70 and 2 at 3.01 Å) and 5 Au at 2.86 to 3.04 Å [cuboctahedron]", "Au3": "5 Zn (2 at 2.67, 1 at 2.78 and 2 at 2.79 Å) and 7 Au at 2.84 to 3.06 Å [cuboctahedron]", "Au4": "5 Zn at 2.69 to 2.98 Å and 7 Au at 2.82 to 3.06 Å [cuboctahedron]", "Zn1": "10 Au (4 at 2.67, 2 at 2.98 and 4 at 3.01 Å) and 2 Zn at 2.83 Å [cuboctahedron]", "Zn2": "8 Au at 2.69 to 2.94 Å and 4 Zn (1 at 2.83, 2 at 3.02 and 1 at 3.14 Å) [cuboctahedron]", "Zn3": "7 Au at 2.62 to 2.85 Å and 5 Zn (2 at 2.87, 2 at 3.02 and 1 at 3.14 Å) [cuboctahedron]"}, "lowest_mixture_of_other_formulas": [{"formula": "Au5Zn3", "space_group": "Ibam", "share_of_atoms": 0.667, "formation_energy_eV_per_atom": -0.192, "structure_is_from": "the Materials Project"}, {"formula": "AuZn", "space_group": "P2_13", "share_of_atoms": 0.333, "formation_energy_eV_per_atom": -0.232, "structure_is_by_analogy": true}], "energy_above_that_mixture_meV_per_atom": 32}, "structure": {"cell": {"a": 12.024, "b": 3.863, "c": 9.342, "beta": 116.21}, "sites": [["Au", "2a", 0, 0, 0], ["Au", "4i", 0.1145, 0, 0.7742], ["Au", "4i", 0.1497, 0, 0.4908], ["Au", "4i", 0.4154, 0, 0.7556], ["Zn", "2d", 0, 0.5, 0.5], ["Zn", "4i", 0.248, 0, 0.2717], ["Zn", "4i", 0.3401, 0, 0.0051]], "relaxed_in": "r²SCAN", "before_relaxation": {"source": "a calculated one from the Alexandria database", "space_group": "C2/m", "cell": {"a": 13.511, "b": 3.265, "c": 10.471, "beta": 118.37}, "sites": [["Au", "2a", 0, 0, 0], ["Au", "4i", 0.1411, 0, 0.7698], ["Au", "4i", 0.1609, 0, 0.5064], ["Au", "4i", 0.4523, 0, 0.7493], ["Zn", "2d", 0, 0.5, 0.5], ["Zn", "4i", 0.2122, 0, 0.2605], ["Zn", "4i", 0.3391, 0, 0.0074]]}}, "notes_on_the_results": {"notes": ["The crystal's relaxation moved far from the starting structure.", "The AuZn in the mixture lies 10 meV per atom below a measured form, which is in space group Pm-3m (COD 1510322).", "Another structure of this formula, one from Alexandria in space group C2/m too but with its atoms arranged differently, lies 15 meV per atom above the crystal.", "No lower state came from starting with parallel spins."]}, "run_times": {"relaxation_and_ground_state": ["The learned potential PET-MAD, first guess at the structure, which DFT may not use (12 atoms): 11 s on 4 vCPUs (AMD EPYC).", "r²SCAN single point, 2 runs (12 atoms): 21 s (189 k-points, light settings) and 28 s (54 k-points, spin-polarised) on 4 vCPUs (Intel Xeon).", "r²SCAN single point, 3 runs (12 atoms): from 11 s (480 k-points) to 16 s (189 k-points, spin-polarised, light settings) on 16 vCPUs, summing to 42 s.", "r²SCAN relaxation, 3 runs (12 atoms): from 20 s (240 k-points, 6 steps) to 47 s (225 k-points, 13 steps) on 16 vCPUs, summing to 88 s.", "r²SCAN single point with band energies (12 atoms, 240 k-points, bands at 314 k-points): 19 s on 16 vCPUs (AMD EPYC).", "r²SCAN single point with density of states (12 atoms, 108 k-points, 864-point k-mesh for the density of states): 12 s on 16 vCPUs (AMD EPYC).", "r²SCAN+SOC single point with density of states (12 atoms, 108 k-points, 864-point k-mesh for the density of states): 2.3 min on 16 vCPUs (Intel Xeon).", "Together these used 84 vCPU-minutes."]}}